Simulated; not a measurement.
{"subject": "Diffusion of one Ru adatom on Ta(110) with Pd in a quarter of its top layer", "series": ["Adatoms on Ta(110) with Pd in a quarter of its top layer, in which the adatom changes", "Ru adatoms on Ta(110), with a solute in a quarter of its top layer, in which the solute changes"], "substrate": "The cell has Pd₄Ta₆₀ and one adatom, in 11.41 × 11.41 Å at 109°, and is 22.5 Å high. It was cut from the bcc crystal (a = 3.294 Å in r²SCAN+rVV10), with close-packed rows along x, and its lowest 32 atoms are held. The added element's arrangement is a chosen model, p(2×2), and wasn't compared with others, such as mixed, clustered or misfitted ones. The clean slab was relaxed in each semilocal method, also from one random shake, which found nothing lower by over 0.02 eV. No other reconstruction was tried, whatever the real face does.", "method": {"r²SCAN+rVV10": "Plane-wave PAW in the DFT code, with a cutoff of 450 eV (the middle of a smooth one), 3 × 3 k-points centred on Γ, Gaussian smearing of 0.15 eV extrapolated to zero, and a dipole correction. Spin is collinear, with a free moment. Each site and saddle is converged to 0.03 eV/Å on DFT's own forces, and each saddle's DFT curvature along its path is negative or nearly zero, unless a doubt says otherwise. Forces had an SCF tolerance of 1e-6 eV an atom, which is looser than the default. Each energy had the default, and the program's search for lower electronic states.", "PBEsol": "Converged in the same way at its own lattice constant (-0.4%), with a cutoff of 420 eV. Its points began at r²SCAN+rVV10's, and it had no search of its own for other sites or paths.", "RPBE": "Converged in the same way at its own lattice constant (+1.4%), with a cutoff of 420 eV. Its points began at r²SCAN+rVV10's, and it had no search of its own for other sites or paths.", "search": "The learned potential PET-MAD-S v1.6.0 and then PET-OMAD-S v1.0.0, corrected to this case's 28 r²SCAN+rVV10 points, proposed the structures. From 13 unlike places it found 2 sites and traced 4 paths between sites, and 5 exchanges with one surface atom, of which DFT followed the lowest if it came within about 0.6 eV of the hops. Every energy here is DFT's, but which sites a saddle joins, and the stability of each point in other directions, rest on that corrected potential.", "left_out": "The energies have no zero-point or thermal part, and no spin–orbit coupling. The cell is neutral, and the surface has no defects but those named."}, "known_errors": ["No measurement on a strained, capped, alloyed or partly covered metal was compared. Against 87 measured barriers on flat faces, mostly of metals, r²SCAN+rVV10's median error is 26% (0.08 eV), more often too high than too low, which misses our mark of 20%. Between cases that share an adatom or a substrate and differ by over 0.1 eV, it has the right order in 169 of 186 pairs, with a mean error of 47% of the mean difference. The measurements have errors too, and those of different laboratories sometimes differ severalfold. On the 67 that all three have, the median errors are 25% in r²SCAN+rVV10, 26% in PBEsol and 19% in RPBE.", "Against 26 measured adsorption energies of metal atoms, nearly all on metals, r²SCAN+rVV10's median error is 26% (0.53 eV; always guessing the measured median gives 15%), and it binds too strongly in 21. That misses our mark of 10%.", "A harder search from other starts, begun on another potential, was made for 24 random cases of this sort. It changed none of 31 barriers by over 0.03 eV, and 2 more had a value in only one of the searches. Rearranged structures are only met by chance, and it met one over 0.1 eV below the usual search's lowest in 1 of those cases. In one its lowest site was 1.6 eV (20%) higher.", "In 15 random cases on flat metals, two more layers with a finer k-mesh and more vacuum changed barriers by a mean of 0.01 eV (2% of their mean size) and at most 0.03 eV, and adsorption energies by a mean of 0.04 eV (1% or less of their mean size) and at most 0.14 eV. In 1 case the larger cell gave no barrier. In one more the two cells' lowest sites were unlike structures, 2.8 eV apart.", "In 11 random cases on flat metals, a wider cell changed barriers by a mean of 0.01 eV (3% of their mean size) and at most 0.07 eV, and adsorption energies by a mean of 0.04 eV (1% of their mean size) and at most 0.11 eV. In one more the two cells' lowest sites were unlike structures, 1.1 eV apart."], "meanings": "An adsorption energy is from the clean slab and the free atom, and is negative where the atom binds. A barrier for hopping is the highest saddle on the lowest route that was found from the adatom's lowest site to a copy of it, less that site's energy. A structure counts as rearranged, and not as a site, if an atom of the slab has left its place, or if the adatom lies over 2 Å below where it would touch the slab from above (by covalent radii). In an exchange the adatom takes a surface atom's place, and that atom becomes the adatom. Its barrier also counts from the lowest site.", "energies_eV": {"barrier for hopping, in the easiest direction": {"r²SCAN+rVV10": 1.111, "PBEsol": 1.09, "RPBE": 1.123}, "barrier for exchange with a surface atom": {"r²SCAN+rVV10": 0.856, "PBEsol": 0.908, "RPBE": 1.012}, "adsorption energy": {"r²SCAN+rVV10": -6.269, "PBEsol": -7.15, "RPBE": -5.844}, "energy after an exchange, from the adatom's lowest site": {"r²SCAN+rVV10": -1.017}}, "agreement_between_methods": ["The barrier for hopping spans 0.033 eV among these 3 methods, or 3% of their mean size.", "The adsorption energy spans 1.306 eV among these 3 methods, or 20% of their mean size.", "Of the easiest hop and exchange, exchange is lower in r²SCAN+rVV10, PBEsol and RPBE.", "They agree on the sign of each energy that more than one of them gives."], "rates_per_second": {"about": "At 25, 100, 250 and 400 °C, for crossing one copy of that saddle from the site that its barrier counts from, by transition-state theory with no tunnelling or recrossing. Every method takes r²SCAN+rVV10's prefactors, which treat the adatom alone, on a held slab, as a quantum harmonic oscillator. The prefactors haven't been checked against measurements, and an error of 0.1 eV in a barrier changes a rate 49-fold at 25 °C and 5.6-fold at 400 °C.", "hopping, in the easiest direction": {"prefactor": "2.4e12, 2.4e12, 2.4e12, 2.4e12 (from vibrations of 2.6, 3.7 and 6.9 THz at the site, and 4.4 and 6.5 THz across the saddle)", "r²SCAN+rVV10": "4.0e-7, 2.4e-3, 4.7e1, 1.1e4", "PBEsol": "9.0e-7, 4.5e-3, 7.5e1, 1.6e4", "RPBE": "2.5e-7, 1.6e-3, 3.6e1, 9.3e3", "fastest_over_slowest": "3.6, 2.8, 2.1, 1.8"}, "exchange with a surface atom": {"prefactor": "2.4e12, 2.4e12, 2.4e12, 2.4e12 (assumed to be that for hopping in the easiest direction, so these rates may be tenfold off or more)", "r²SCAN+rVV10": "8.1e-3, 6.6e0, 1.4e4, 9.3e5", "PBEsol": "1.1e-3, 1.3e0, 4.3e3, 3.8e5", "RPBE": "1.9e-5, 5.1e-2, 4.2e2, 6.3e4", "fastest_over_slowest": "4.3e2, 1.3e2, 32, 15"}}, "routes_in_r²SCAN+rVV10": {"barrier for hopping, in the easiest direction": "Routes of this height span the whole plane. On the corrected potential one of them has 2 moves, of 2.4 and 3.4 Å, and advances by (-1.9, 5.4) Å.", "barrier for exchange with a surface atom": "On the corrected potential the Pd atom that is pushed out ends 3.5 Å from where the adatom was."}, "sites_and_saddles_in_r²SCAN+rVV10": {"lowest site": {"place": "0.2 Å from a threefold site", "nearest_neighbours_A": "2 Ta at 2.41, 1 Ta at 2.51", "height_over_the_clean_slab's_outermost_atom_A": 1.69, "most_displaced_atom_of_the_slab": "Ta, by 0.15 Å", "adatom's_Bader_charge_e": -0.88, "adatom's_Hirshfeld_moment_muB": 0.0, "change_in_the_work_function_eV": -0.15, "atoms_around_the_adatom_A": "Ru 0.00 0.00 0.00; Ta 0.54 1.62 -1.71; Ta -1.35 -1.05 -1.71; Ta 1.56 -1.11 -1.62; Pd -2.34 1.65 -1.76; Ta -0.42 0.29 -3.99; Pd -0.45 -3.76 -1.80; Pd 3.40 1.68 -1.80"}, "saddle of the hop": {"energy_over_the_lowest_site_eV": 1.111, "place": "a short bridge", "nearest_neighbours_A": "1 Ta at 2.28", "height_over_the_clean_slab's_outermost_atom_A": 1.67, "most_displaced_atom_of_the_slab": "Ta, by 0.34 Å", "adatom's_Bader_charge_e": -0.67, "adatom's_Hirshfeld_moment_muB": 0.0, "change_in_the_work_function_eV": -0.19, "adatom's_rough_share_of_the_motion_along_the_path": 0.93, "atoms_around_the_adatom_A": "Ru 0.00 0.00 0.00; Ta 1.58 -0.15 -1.64; Pd -1.74 0.09 -1.80; Ta 0.28 2.42 -1.56; Ta -0.56 -2.41 -1.55; Ta 2.33 -2.88 -1.65; Ta -2.55 2.75 -1.63; Ta -0.56 1.30 -3.92; Ta 0.41 -1.42 -3.92"}, "saddle of the exchange": {"energy_over_the_lowest_site_eV": 0.856, "nearest_neighbours_A": "1 Ta at 2.41, 1 Pd at 2.44, 2 Ta at 2.50, 1 Ta at 2.59", "height_over_the_clean_slab's_outermost_atom_A": 0.48, "most_displaced_atom_of_the_slab": "Pd, by 1.23 Å, with its neighbours 1 Ru at 2.44, 2 Ta at 2.57, 1 Ta at 2.62, 1 Ta at 2.71 Å", "adatom's_Bader_charge_e": -1.11, "adatom's_Hirshfeld_moment_muB": 0.0, "change_in_the_work_function_eV": 0.14, "adatom's_rough_share_of_the_motion_along_the_path": 0.3, "atoms_around_the_adatom_A": "Ru 0.00 0.00 0.00; Ta -1.37 -1.95 -0.32; Pd 1.41 1.99 -0.01; Ta -2.29 0.89 -0.43; Ta 1.60 -1.87 -0.43; Ta -0.23 -0.33 -2.56; Ta -1.10 2.44 -2.59; Ta 2.67 -0.23 -2.60; Ta 1.79 2.53 -2.63; Ta 3.85 1.29 -0.44; Ta -0.06 4.06 -0.44; Ta 0.72 -2.98 -2.71; Ta -3.05 -0.31 -2.71"}, "end of the exchange": {"energy_over_the_lowest_site_eV": -1.017, "nearest_neighbours_A": "1 Ta at 2.59, 1 Pd at 2.67, 1 Ta at 2.69, 2 Ta at 2.70, 1 Ta at 2.76, 1 Ta at 2.77", "height_over_the_clean_slab's_outermost_atom_A": -0.15, "most_displaced_atom_of_the_slab": "Pd, by 2.56 Å, with its neighbours 1 Ta at 2.55, 1 Ru at 2.67, 2 Ta at 2.78 Å", "place": "in the place of the atom that it pushed out", "adatom's_Bader_charge_e": -1.25, "adatom's_Hirshfeld_moment_muB": 0.0, "change_in_the_work_function_eV": -0.09, "atoms_around_the_adatom_A": "Ru 0.00 0.00 0.00; Ta -0.88 -1.24 -2.10; Pd 1.05 1.48 1.97; Ta 1.01 1.43 -2.04; Ta -2.70 0.10 0.16; Ta 1.00 -2.51 0.16; Ta -0.76 2.65 0.21; Ta 2.75 0.17 0.21; Ta -1.86 1.46 -2.08; Ta 2.00 -1.26 -2.08; Ta -1.84 -2.60 0.12; Ta 2.08 2.95 0.16"}, "other site 1": {"energy_over_the_lowest_site_eV": 0.017, "place": "a long bridge (the lattice's own site)", "nearest_neighbours_A": "1 Ta at 2.36, 2 Ta at 2.56", "height_over_the_clean_slab's_outermost_atom_A": 1.38, "most_displaced_atom_of_the_slab": "Ta, by 0.42 Å", "adatom's_Bader_charge_e": -0.84, "adatom's_Hirshfeld_moment_muB": 0.0, "change_in_the_work_function_eV": -0.16, "atoms_around_the_adatom_A": "Ru 0.00 0.00 0.00; Ta 1.10 1.55 -1.39; Ta -1.85 1.15 -1.33; Ta 1.71 -1.36 -1.33; Pd -1.25 -1.77 -1.46; Ta -0.09 -0.13 -3.51"}}, "clean_surface": {"work_function_eV": {"r²SCAN+rVV10": 4.55, "PBEsol": 4.51, "RPBE": 4.25}, "top_layer's_d_band_centre_from_the_Fermi_level_eV": {"r²SCAN+rVV10": {"Pd": -3.0, "Ta": 1.03}}}, "free_atom": {"moment_muB": {"r²SCAN+rVV10": 4.0, "PBEsol": 4.0, "RPBE": 4.0}}, "run_times": ["r²SCAN+rVV10 relaxation of a bulk metal in the DFT code (1 atoms): 12 s on 8 vCPUs (AMD EPYC).", "r²SCAN+rVV10 relaxation of a clean slab (64 atoms): 932 s on 16 vCPUs (AMD EPYC).", "search for sites and paths on the learned potential PET-MAD-S v1.6.0 (65 atoms): 626 s on 8 vCPUs (AMD EPYC).", "r²SCAN+rVV10 single points that steer the search in the DFT code, 7 runs (65 atoms): 229 to 1,469 s each on 16 vCPUs (AMD EPYC, AMD EPYC 9755, AMD EPYC 9R45, Intel Xeon).", "search for sites and paths on the learned potential PET-OMAD-S v1.0.0, corrected to the DFT points so far, 3 runs (65 atoms): 176 to 244 s each on 8 vCPUs (AMD EPYC, Intel Xeon).", "r²SCAN+rVV10 points that settle a minimum, and its search for lower states, in the DFT code, 3 runs (65 atoms): 1,587 to 4,069 s each on 16 vCPUs (AMD EPYC, Intel Xeon).", "r²SCAN+rVV10 points that settle a saddle, and its search for lower states, in the DFT code, 2 runs (65 atoms): 2,704 to 3,698 s each on 16 vCPUs (Intel Xeon, Intel Xeon 6975P-C).", "r²SCAN+rVV10 single point of a clean slab, with the search for lower states, in the DFT code (64 atoms): 1,003 s on 16 vCPUs (AMD EPYC).", "r²SCAN+rVV10 states of a free atom in the DFT code (1 atoms): 40 s on 8 vCPUs (AMD EPYC).", "r²SCAN+rVV10 single points for the adatom's vibrations in the DFT code, 2 runs (65 atoms): 380 to 1,231 s each on 16 vCPUs (AMD EPYC, Intel Xeon).", "PBEsol relaxation of a bulk metal in the DFT code (1 atoms): 8 s on 8 vCPUs (AMD EPYC).", "PBEsol relaxation of a clean slab, 2 runs (64 atoms): 44 to 1,097 s each on 16 vCPUs (AMD EPYC, Intel Xeon).", "PBEsol single point of a clean slab, with the search for lower states, in the DFT code (64 atoms): 699 s on 16 vCPUs (Intel Xeon 6975P-C).", "PBEsol states of a free atom in the DFT code (1 atoms): 14 s on 8 vCPUs (AMD EPYC).", "PBEsol points that settle a minimum, and its search for lower states, in the DFT code, 2 runs (65 atoms): 1,013 to 1,714 s each on 16 vCPUs (Intel Xeon, Intel Xeon 6975P-C).", "PBEsol points that settle a saddle, and its search for lower states, in the DFT code, 2 runs (65 atoms): 1,037 to 1,270 s each on 16 vCPUs (Intel Xeon 6975P-C).", "RPBE relaxation of a bulk metal in the DFT code (1 atoms): 9 s on 8 vCPUs (AMD EPYC).", "RPBE relaxation of a clean slab, 2 runs (64 atoms): 64 to 651 s each on 16 vCPUs (Intel Xeon).", "RPBE single point of a clean slab, with the search for lower states, in the DFT code (64 atoms): 567 s on 16 vCPUs (AMD EPYC).", "RPBE states of a free atom in the DFT code (1 atoms): 16 s on 8 vCPUs (AMD EPYC).", "RPBE points that settle a minimum, and its search for lower states, in the DFT code, 2 runs (65 atoms): 805 to 1,413 s each on 16 vCPUs (AMD EPYC, Intel Xeon 6975P-C).", "RPBE points that settle a saddle, and its search for lower states, in the DFT code, 2 runs (65 atoms): 1,320 to 3,260 s each on 16 vCPUs (Intel Xeon)."]}